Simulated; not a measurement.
{"formula": "AgCuCdSiS4", "space_group": "I-4", "property": "surface energy and band edges", "of": {"face": "(0 0 1)", "terminations": ["Ag (out of AgCu), with 2 S at 1.38 Å beneath it as cut", "Cu (out of AgCu), with 2 S at 1.38 Å beneath it as cut"]}, "method": {"name": "r²SCAN on a slab, with HSE06 for the band edges that are marked so", "program": "dft", "known_error": "In our tests on ten faces, ionisation energies were on average 0.4 eV off in HSE06 and 0.8 in r²SCAN, and up to 1.1 and 1.7 too low (MgO), and seven faces' affinities 0.3 and 0.4 eV off on average, and up to 0.9 and 1.2; the surface energy is untested."}, "notes": ["The cut shares one plane's atoms unevenly between the two sides, and a face that ends in a whole plane can have very different values.", "The cut breaks 6.5 Ag–S (2.53 Å) and 6.5 Cu–S (2.30 Å) bonds per nm², for the two new faces together.", "The slab's two sides differ, so its energy and stress are their means, and any pair of numbers is in the order of the terminations.", "The slab is bare and stoichiometric. A learned potential (PET-OMat) chose its cut and starting positions, from which r²SCAN relaxed it, with its middle held. A reconstruction may have been missed.", "The remaining notes are on the crystal's structure and ground state.", "r²SCAN puts Cu's and Ag's filled d levels too high, so such a compound's gap is typically 0.6 to 1.1 eV too narrow, and can close."], "caution": "Some of these results are doubtful; see the notes after them.", "values": {"mean_surface_energy_J_per_m2": 0.35, "ionisation_energy_eV": [4.9, 5.23], "electron_affinity_eV": [3.63, 3.96], "ionisation_energy_hse06_eV": [5.48, 5.82], "electron_affinity_hse06_eV": [3.36, 3.7], "mean_tensile_surface_stress_averaged_over_directions_N_per_m": 0.1, "outer_atoms_move_out_from_slab_middle_A": [{"Ag": -0.91}, {"Cu": -1.15}]}, "structure": {"cell": {"a": 5.555, "c": 10.663}, "sites": [["Ag", "2a", 0, 0, 0], ["Cu", "2b", 0, 0, 0.5], ["Cd", "2c", 0, 0.5, 0.25], ["Si", "2d", 0, 0.5, 0.75], ["S", "8g", 0.1992, 0.2644, 0.6291]], "relaxed_in": "r²SCAN", "starting_structure": "a calculated one from the Open Quantum Materials Database", "slab": {"atoms": 32, "thickness_A": 21.3, "surface_cell": {"a": 5.56, "b": 5.56, "gamma": 90.0}}}, "ground_state": {"method": "r²SCAN", "program": "dft", "energy_above_hull_meV_per_atom": 11, "magnetic_order": "none"}, "notes_on_the_results": {"notes": ["Relaxing moves Cu atoms by up to 1.1 Å, so the values are of a face that has rearranged, and may no longer end as it was cut."]}, "run_times": {"this_property": ["The learned potential PET-OMat, first guess at the structure, which DFT may not use (8 atoms): 15 s on 4 vCPUs (AMD EPYC).", "The learned potential PET-OMat, screening and relaxations of candidate slabs, 3 runs (at most 128 atoms): from 52 s (1 face) to 4.6 min (14 faces) on 16 vCPUs, summing to 7.3 min.", "r²SCAN single point, 12 runs: from 14 s (32 atoms, 6 k-points, cell with vacuum) to 5.1 min (96 atoms, 30 k-points, cell with vacuum) on 16 vCPUs (AMD EPYC), summing to 11 min.", "r²SCAN single point, 7 runs: from 15 s (8 atoms, 80 k-points) to 34 s (24 atoms, 16 k-points, cell with vacuum) on 4 vCPUs (AMD EPYC), summing to 2.5 min.", "r²SCAN relaxation in a fixed cell, 6 runs (cell with vacuum): from 17 s (24 atoms, 9 k-points, 5 steps) to 64 s (48 atoms, 9 k-points, 8 steps) on 16 vCPUs (AMD EPYC), summing to 3.1 min.", "r²SCAN single point with band energies, 3 runs (cell with vacuum): from 53 s (32 atoms, 16 k-points, bands at 38 k-points) to 64 s (48 atoms, 8 k-points, bands at 22 k-points) on 16 vCPUs (AMD EPYC), summing to 3.0 min.", "r²SCAN single point with band energies, 2 runs (8 atoms, bands at 1 k-point): 7 s (4×4×4 k-mesh) and 8 s (5×5×5 k-mesh) on 4 vCPUs (AMD EPYC).", "HSE06 single point with band energies (8 atoms, 5×5×5 k-mesh, bands at 1 k-point): 17 s on 16 vCPUs (AMD EPYC).", "HSE06 single point, 3 runs (cell with vacuum): from 44 s (32 atoms, 4 k-points) to 89 s (32 atoms, 6 k-points) on 16 vCPUs (AMD EPYC), summing to 3.0 min.", "Together these used 7.6 vCPU-hours.", "These runs were for 4 cuts of its faces together."]}}